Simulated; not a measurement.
{"formula": "BaTiO3", "space_group": "C222_1", "property": "point defect", "of": {"defect": "interstitial O"}, "method": {"name": "r²SCAN supercell at one k-point, searched from several starting structures in PBEsol, corrected for its size, and set against HSE06's band edges", "program": "VASP 6.6.1, with our DFT code for the band edges and the permittivity, and pydefect 0.10.1 for the correction"}, "notes": ["O₂ is taken as no richer than at 1000 K and 1 bar, and all else is at 0 K.", "Only its likeliest places were calculated, so a lower one may have been missed. Only the nearest neighbours are listed, so longer bonds may be left out. In such a compound of Ti, HSE06's gap may be too wide as well as too narrow, and the levels' depths err with it. The edges' error also passes into the formation energies of charged states, and of those with a shallow or localised carrier.", "The remaining notes are on the crystal's structure and ground state.", "The crystal lies 6 meV per atom above another structure of this formula, a measured one (COD 9016624) in space group R3m.", "A real form can lie above another if it is made at high pressure or temperature. DFT can also misrank two forms, as r²SCAN puts rutile above anatase, and hcp Co above bcc.", "The gap in r²SCAN is typically 20 to 30% too narrow, by our tests."], "caution": "Some of these results are doubtful; see the notes after them.", "values": {"host_band_gap_eV": 3.6, "stable_charges": [0, -2], "further_charges_may_be_stable": true, "transition_levels": [{"charges": "0/-2", "above_valence_band_eV": 2.27, "below_conduction_band_eV": 1.33}], "formation_energy_with_fermi_level_at_valence_band_top_eV": {"0": 2.69, "-2": 7.24}, "formation_energy_with_fermi_level_in_mid_gap_eV": 2.69, "growth_for_these_energies": {"favours_the_defect": "most", "chemical_potentials_from_elements_at_0_K_eV": {"O": -1.1}, "in_equilibrium_with": ["O₂ gas at 1000 K and 1 bar"]}, "opposite_growth": {"chemical_potentials_from_elements_at_0_K_eV": {"O": -5.36}, "in_equilibrium_with": ["solid Ba₄Ti₃O₁₀ from the Materials Project", "solid Ti₂O from the Materials Project"], "adds_to_formation_energy_eV": 4.26}}, "structure": {"cell": {"a": 5.764, "b": 9.914, "c": 13.987}, "sites": [["Ba", "4b", 0, 0.0009, 0.25], ["Ba", "8c", 0.0146, 0.3343, 0.0966], ["Ti", "4a", 0.0271, 0, 0], ["Ti", "8c", 0.0237, 0.3314, 0.8461], ["O", "4b", 0, 0.5208, 0.25], ["O", "8c", 0.0004, 0.1644, 0.9196], ["O", "8c", 0.2244, 0.2557, 0.7532], ["O", "8c", 0.2473, 0.0822, 0.0806], ["O", "8c", 0.2489, 0.0844, 0.4191]], "relaxed_in": "r²SCAN", "starting_structure": "a calculated one from the Materials Project"}, "ground_state": {"method": "r²SCAN", "program": "our DFT code", "energy_above_hull_meV_per_atom": 6, "magnetic_order": "none"}, "notes_on_the_results": {"notes": ["Charges from 0 to −2 were calculated, in a supercell of 90 atoms whose images lie 9.9 Å apart. There, at one mean-value k-point, away from Γ, VASP relaxed nine defect structures with PBEsol, and then, with r²SCAN, the best at each charge that the defect held. A relaxation stops, often at its first step in the second functional, once it is predicted to gain under 4 meV more in the first or 8 meV in the second, and that gain is counted. One that runs out of steps may have up to 50 meV left. The size correction (after Kumagai and Oba) uses a static permittivity taken as 29 to over 200 by axis. In our DFT code's perturbation theory with r²SCAN a polar vibration is too near zero in frequency to fix the permittivity, and that vibration is taken as real and very soft.", "Aligned by the mean electrostatic potential, HSE06's valence-band top lies 0.72 eV below r²SCAN's, and its conduction-band bottom 0.42 eV above r²SCAN's, whose gap is 2.47 eV with the supercell's settings. Unless it is said below, a deep level stays put while those edges move, so its depth changes by that edge's shift.", "The level (0/−2) takes more than one electron at once (negative U), and there the charge −1 lies 0.70 eV higher with its hole self-trapped (and its self-interaction taken out).", "At a charge of −2, it has 2 Ti at 1.92 to 1.97 Å, 1 O at 2.17 Å and 2 Ba at 2.52 Å, and one O atom has moved 1.0 Å away from it. At a charge of 0, it has 1 O at 1.47 Å.", "From its element at 0 K, whatever else that would form, it costs 1.10 eV less.", "No run was made at a positive charge, since the search stops where PBEsol shows no level of the defect's own for more holes, so such a state isn't ruled out.", "These further numbers aren't settled. The distortion that traps the hole costs 1.23 eV, so that its light would peak at 0.80 eV.", "With the Fermi level at the valence-band top, the formation energy is 5.67 eV at a charge of −1. By these runs that charge is never stable."], "on_the_method": {"known_error": "This sort of defect wasn't checked systematically, but donors' levels deeper than 0.1 eV were 0.4 eV from measured ones on average, and anion vacancies' 0.6 eV; formation energies were 0.5 eV off for Schottky and Frenkel pairs, nearly all in halides, and a like calculation of neutral oxygen vacancies was 0.8 eV off."}}, "run_times": {"this_property": ["Our DFT code, r²SCAN single point (30 atoms, 24 k-points): 22 s on 4 vCPUs (AMD EPYC).", "Our DFT code, HSE06 single point (30 atoms, 32 k-points): 3.1 min on 16 vCPUs (AMD EPYC).", "Our DFT code, r²SCAN single point with band energies (30 atoms, 75 k-points, bands at 4 k-points): 14 s on 16 vCPUs (AMD EPYC).", "Our DFT code, r²SCAN DFPT Γ-point phonons, permittivity and Born charges with their ground state (30 atoms, 48 k-points, further k-points of its own for the field's response): 2.5 min on 16 vCPUs (AMD EPYC).", "Our DFT code, r²SCAN DFPT Γ-point phonons with their ground state (30 atoms, 192 k-points): 8.7 min on 16 vCPUs (AMD EPYC).", "pydefect, finite-size charge corrections, 14 runs: 2 to 12 s each on 4 vCPUs (Intel Xeon), summing to 76 s.", "Its runs, timed or not, include those on the perfect crystal, and any on an element, but not those behind its hull of competing phases."]}}